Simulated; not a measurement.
{"formula": "TaV8W3", "space_group": "P3m1", "property": "orbital make-up of the electronic states", "method": {"name": "r²SCAN, with Löwdin's projections of the states", "program": "our DFT code", "known_error": "In our tests on 61 crystals, our DFT code and VASP agreed within 0.05 eV on a centre and 1 point on a share nine times in ten, but another choice of orbitals often changes a share by 10 to 60% of itself, and typically moves a centre by 0.1 eV, or by 0.3 for an early metal's d and 0.7 for a metal's p."}, "notes": ["Our DFT code projects the states on free atoms' orbitals, made orthogonal by Löwdin's method, and our own script averages over energy, so counts and shares are approximate.", "A shell's centre is the mean energy of the middle 80% of its filled states, over all its element's atoms, and its marks are the means around their 10% and 90% points. Its count includes its share of the bonds, so a formally empty shell has one too.", "Energies are from the Fermi level, and states are counted down to −17 eV. A shell may have gaps between its marks, so its centre is a mean and needn't be a level. Weight in a distant band can pull a mark far out, and the centre too.", "Densities of states are of both spins, and are converged to about 5%, except beside narrow peaks and in dips. Those at the Fermi level are averaged over about 0.1 eV, so beside a steep edge they take in its tail.", "The rest of the states lies in shells that aren't named, such as most elements' outer s, or in no orbital, as between the atoms. Most metals' empty p shells aren't projected on, so their neighbours' counts and shares take in part of that weight.", "These states are calculated without spin–orbit coupling, which would split Ta 5d and W 5d."], "values": {"filled_shells": {"Ta 5d": {"electrons_per_atom": 4.0, "centre_eV": -2.06, "lower_mark_eV": -3.9, "upper_mark_eV": -0.8}, "V 3d": {"electrons_per_atom": 4.0, "centre_eV": -1.76, "lower_mark_eV": -3.7, "upper_mark_eV": -0.6}, "W 5d": {"electrons_per_atom": 4.9, "centre_eV": -2.29, "lower_mark_eV": -4.0, "upper_mark_eV": -1.0}}, "states_at_the_fermi_level_per_eV_per_atom": 0.53, "mean_states_per_eV_per_atom_in_ranges_from_the_fermi_level": {"−1.5 to 0 eV": 1.21, "−0.3 to 0 eV": 0.54, "0 to 0.3 eV": 0.56, "0 to 1.5 eV": 1.04}, "shares_at_the_fermi_level_percent": {"V 3d": 68, "W 5d": 14, "Ta 5d": 4, "the rest": 14}, "states_at_the_fermi_level_per_eV_per_atom_of_its_element": {"Ta 5d": 0.26, "V 3d": 0.54, "W 5d": 0.3}}, "structure": {"cell": {"a": 4.954, "c": 8.072}, "sites": [["Ta", "1a", 0, 0, 0], ["V", "1b", "1/3", "2/3", 0.0621], ["V", "1b", "1/3", "2/3", 0.5612], ["V", "3d", 0.164, 0.836, 0.3142], ["V", "3d", 0.5026, 0.4974, 0.8093], ["W", "1a", 0, 0, 0.6219], ["W", "1c", "2/3", "1/3", 0.1235], ["W", "1c", "2/3", "1/3", 0.5011]], "relaxed_in": "r²SCAN", "starting_structure": "a calculated one from the Alexandria database"}, "ground_state": {"method": "r²SCAN", "program": "our DFT code", "energy_above_hull_meV_per_atom": 26, "magnetic_order": "none"}, "notes_on_the_results": {"notes": ["Within 1.5 eV of the Fermi level the density of states, per eV and atom and averaged over about 0.1 eV, is highest (1.85) at −1.35 eV. It stays above half of that from −2.53 to −0.63 eV, which reaches beyond those 1.5 eV. Within 1.5 eV of the Fermi level it is lowest (0.52) at +0.10 eV."]}, "run_times": {"this_property": ["Our DFT code, r²SCAN single point with density of states (12 atoms, 320 k-points, 1,800-point k-mesh for the density of states): 40 s on 16 vCPUs (AMD EPYC)."]}}